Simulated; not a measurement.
{"series": "On chlorides, heavier halides and chlorinated surfaces, a metal atom takes as many I as its valence", "what_changes": "the surface", "about": "These values are gathered from the members' own records, and the series may have further members that aren't given here. A pair of members is compared in the methods that have both. The methods disagree on it if two put it in opposite orders, each by more than any stated margin, and it's otherwise too close to tell if one is within that margin. Signs are counted likewise. A percentage is null where the mean size is within the margin. Agreement between methods doesn't show that they're right.", "quantities": [{"quantity": "the energy to take up the last ligand from its acid, in eV"}, {"quantity": "the energy for the atom to leave with its ligands, in eV"}, {"quantity": "the energy of the whole removal from this site, in eV"}, {"quantity": "the energy of the whole removal from the bulk crystal, in eV", "methods_and_checks": ["A model of a step in thermal atomic layer etching. Materials and reagents are varied systematically, so this pair needn't be a known or workable etch. Each value is the energy of its equation's right side less the left, so a large positive one is a very unfavourable step. What isn't in square brackets is a gas. Each gas is the one written molecule, though some would condense or form dimers, as those of Al and Ga do strongly. Plane-wave PAW DFT, with no zero-point terms. Learned potentials proposed the structures, r²SCAN+rVV10 converged them, and any other method is a single point on those. RPBE has no dispersion term, so can put a state that dispersion binds, as it does a large adsorbed molecule, far too high. This sort missed our check against the temperatures at which chlorosilanes and TiCl₄ begin to etch fluoride powders, which tests only an order. Over 17 cases, the energy of an atom's whole removal from one flat face in r²SCAN+rVV10 put 28 of 38 like pairs (74%) in the measured order, where the mark was 75% and chance gives 50%. Those cases rest on seven slabs, and no other ligand or sort of surface was tested. With two or more ligands on the atom, one search alone can miss a far lower form. "], "members": [{"member": "AgCl(100)", "note": "[Ag's share of the crystal] + HI → AgI + HCl. It doesn't depend on the face. Its own record lists a doubt.", "r²SCAN+rVV10": 1.89, "HSE06-D3(BJ)": 1.78, "rev-vdW-DF2": 1.46, "RPBE": 0.45, "ωB97M-V": 1.76}, {"member": "CoCl₂(10-14)", "note": "[Co's share of the crystal] + 2 HI → CoI₂ + 2 HCl. It doesn't depend on the face.", "r²SCAN+rVV10": 1.91, "HSE06-D3(BJ)": 1.93, "rev-vdW-DF2": 1.48, "RPBE": 0.33, "ωB97M-V": 2.06}, {"member": "CoCl₂(10-14) with one added CoCl₂ unit", "note": "[Co's share of the crystal] + 2 HI → CoI₂ + 2 HCl. It doesn't depend on the face.", "r²SCAN+rVV10": 1.91, "HSE06-D3(BJ)": 1.93, "rev-vdW-DF2": 1.48, "RPBE": 0.33, "ωB97M-V": 2.06}, {"member": "CuCl(110)", "note": "[Cu's share of the crystal] + HI → CuI + HCl. It doesn't depend on the face. Its own record lists a doubt.", "r²SCAN+rVV10": 2.22, "HSE06-D3(BJ)": 2.08, "rev-vdW-DF2": 1.79, "RPBE": 0.91, "ωB97M-V": 1.89}, {"member": "CuCl₂(001)", "note": "[Cu's share of the crystal] + 2 HI → CuI₂ + 2 HCl. It doesn't depend on the face. rev-vdW-DF2 is less sure here.", "r²SCAN+rVV10": 1.19, "HSE06-D3(BJ)": 1.26, "rev-vdW-DF2": 0.71, "RPBE": -0.33}, {"member": "FeCl₂(10-14)", "note": "[Fe's share of the crystal] + 2 HI → FeI₂ + 2 HCl. It doesn't depend on the face. Its own record lists a doubt.", "r²SCAN+rVV10": 1.96, "HSE06-D3(BJ)": 1.97, "rev-vdW-DF2": 1.69, "RPBE": 0.46}, {"member": "LaCl₃(10-10)", "note": "[La's share of the crystal] + 3 HI → LaI₃ + 3 HCl. It doesn't depend on the face.", "r²SCAN+rVV10": 3.56, "HSE06-D3(BJ)": 3.61, "rev-vdW-DF2": 3.38, "RPBE": 1.65, "ωB97M-V": 3.91}, {"member": "MgCl₂(10-14)", "note": "[Mg's share of the crystal] + 2 HI → MgI₂ + 2 HCl. It doesn't depend on the face.", "r²SCAN+rVV10": 2.56, "HSE06-D3(BJ)": 2.55, "rev-vdW-DF2": 2.33, "RPBE": 1.39, "ωB97M-V": 2.57}, {"member": "MnCl₂(10-14)", "note": "[Mn's share of the crystal] + 2 HI → MnI₂ + 2 HCl. It doesn't depend on the face.", "r²SCAN+rVV10": 2.06, "HSE06-D3(BJ)": 2.09, "rev-vdW-DF2": 1.72, "RPBE": 0.63, "ωB97M-V": 2.2}, {"member": "NiCl₂(10-14)", "note": "[Ni's share of the crystal] + 2 HI → NiI₂ + 2 HCl. It doesn't depend on the face.", "r²SCAN+rVV10": 2.11, "HSE06-D3(BJ)": 2.08, "rev-vdW-DF2": 1.49, "RPBE": 0.32, "ωB97M-V": 2.25}, {"member": "NiCl₂(10-14) with one added NiCl₂ unit", "note": "[Ni's share of the crystal] + 2 HI → NiI₂ + 2 HCl. It doesn't depend on the face.", "r²SCAN+rVV10": 2.11, "HSE06-D3(BJ)": 2.08, "rev-vdW-DF2": 1.49, "RPBE": 0.32, "ωB97M-V": 2.25}, {"member": "α-PdCl₂(110)", "note": "[Pd's share of the crystal] + 2 HI → PdI₂ + 2 HCl. In r²SCAN+rVV10 another spin of PdI₂ lies within 0.3 eV, which the other methods didn't calculate and may prefer. It doesn't depend on the face.", "r²SCAN+rVV10": 1.71, "HSE06-D3(BJ)": 1.62, "rev-vdW-DF2": 1.4, "RPBE": 0.2}, {"member": "δ-ZnCl₂(100)", "note": "[Zn's share of the crystal] + 2 HI → ZnI₂ + 2 HCl. It doesn't depend on the face.", "r²SCAN+rVV10": 1.09, "HSE06-D3(BJ)": 1.02, "rev-vdW-DF2": 0.81, "RPBE": -0.08, "ωB97M-V": 1.04}], "agreement": {"margin": 0.03, "all methods but RPBE": {"on_each_member's_sign": {"agree": 13, "disagree": 0}, "on_each_pair's_order": {"agree": 57, "disagree": 10, "too_close_to_tell": 11}}, "all methods": {"on_each_member's_sign": {"agree": 11, "disagree": 2}, "on_each_pair's_order": {"agree": 56, "disagree": 14, "too_close_to_tell": 8}}, "HSE06-D3(BJ) against r²SCAN+rVV10": {"on_each_member's_sign": {"agree": 13, "disagree": 0}, "on_each_pair's_order": {"agree": 69, "disagree": 0, "too_close_to_tell": 9}, "mean_difference": -0.0215, "mean_absolute_difference_as_percent_of_the_mean_size": 2.6, "mean_absolute_difference_in_changes_between_members_as_percent_of_their_mean_size": 11.8}, "rev-vdW-DF2 against r²SCAN+rVV10": {"on_each_member's_sign": {"agree": 13, "disagree": 0}, "on_each_pair's_order": {"agree": 62, "disagree": 5, "too_close_to_tell": 11}, "mean_difference": -0.388, "mean_absolute_difference_as_percent_of_the_mean_size": 19.2, "mean_absolute_difference_in_changes_between_members_as_percent_of_their_mean_size": 24.9}, "ωB97M-V against r²SCAN+rVV10": {"on_each_member's_sign": {"agree": 10, "disagree": 0}, "on_each_pair's_order": {"agree": 36, "disagree": 5, "too_close_to_tell": 4}, "mean_difference": 0.057, "mean_absolute_difference_as_percent_of_the_mean_size": 7.4, "mean_absolute_difference_in_changes_between_members_as_percent_of_their_mean_size": 32.5}, "RPBE against r²SCAN+rVV10": {"on_each_member's_sign": {"agree": 11, "disagree": 2}, "on_each_pair's_order": {"agree": 62, "disagree": 7, "too_close_to_tell": 9}, "mean_difference": -1.52, "mean_absolute_difference_as_percent_of_the_mean_size": 75.0, "mean_absolute_difference_in_changes_between_members_as_percent_of_their_mean_size": 41.0}}}]}